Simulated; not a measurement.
{"title": "The residual resistivity of Cu (fcc) with Ge on sites of Cu, 5.8 for each 100 of all its sites", "composition, at.%": {"Cu": 94.2, "Ge": 5.8}, "the perfect crystal": "Cu (fcc), Fm-3m (225)", "series": ["The residual resistivity of Cu (fcc) with Ge on sites of Cu", "The residual resistivity of Cu (fcc) with defects, about 6 for each 100 of all the crystal's sites", "The residual resistivity of metals with Ge on sites of the host, about 6 for each 100 of all the crystal's sites"], "method": "The Kubo–Greenwood formula, summed by our own script on the levels and velocities of plane-wave PAW DFT in VASP 6.6.1, in r²SCAN, PBEsol and LDA, all on structures that PBEsol relaxed at 400 eV on 2×2×2 k-points. Each method has one self-consistent run on each cell, on 8 other inequivalent k-points, at 400 eV, with a Gaussian smearing of 0.1 eV and the PBE PAW datasets Cu and Ge. The runs have no spin, and no moments were tried. A periodic cell conducts perfectly by itself, so each one's conductivity, as a mean over directions, was summed with an added scattering rate η of 0.1 to 0.5 eV (a Lorentzian's half width), and fitted to 1/(ρ + aη) + cη. The result is the cells' mean ρ, and the extrapolation is our own. The atoms are at rest, so it leaves out phonons, as well as grain boundaries, surfaces, spin–orbit coupling and localisation beyond the cell.", "structures found by": "Three supercells of different shapes each had 208 Cu sites. In each, 12 random Cu atoms were replaced by Ge. Each cell was shaken and relaxed on the learned potential PET-MAD, and PBEsol then relaxed its atoms and its cell. The disorder is frozen in, and wasn't annealed. We didn't calculate whether the crystal would hold so much, or would hold it in this form, so a real film may instead have other defects, clusters or a second phase.", "our tests": "We compared about 680 of our results with about 3 defects for each 100 sites, in PBEsol, with the dilute limit by another method and program, which they needn't match exactly. In hosts with ample carriers, about 530 defects with no spin gave a median of 0.99 times that limit, with four fifths between 0.78 and 1.22 times, and all between 0.3 and 2.5. Another 70 weak scatterers, whose limit is under 5 µΩ·cm, gave 0.8 to 2.3 times, and 34 that were run with spin 0.2 to 1.9. In semimetals and other hosts with few carriers, 46 gave 0.1 to 3.3 times. That leaves out the cases that we call unresolved and ten whose guests lay in another place, and no larger amount was compared. The functionals share these errors, so their spread is no bound on them.", "lab check": "This method narrowly passed its lab check on crystals. r²SCAN (or PBEsol, for three with moments) was off by a factor of 1.32 on average, where our limit for passing is 1.35, against the measured residual resistivities of 21 crystals with 2 to 26% of vacancies or solutes. It gave 0.6 to 1.3 times the measured value, but 3.5 times for one nitride whose perfect crystal is unstable. It put in the right order all ten pairs that differ only in amount, and whose measured values differ by over 20%. None had interstitials or exchanged atoms, and none was of NiAl, TiN, Ru, Mo, Rh or Ir.", "results": {"r²SCAN": {"the residual resistivity, in µΩ·cm": 14.9, "the same from each cell alone, µΩ·cm": [16.5, 14.2, 14.0], "the same from η of 0.2 to 0.6 eV, µΩ·cm": 15.9, "the same for the perfect crystal, which should give zero, µΩ·cm": 0.0, "states at the Fermi level, per eV and atom": 0.28, "the perfect crystal's states there": 0.29}, "PBEsol": {"the residual resistivity, in µΩ·cm": 14.3, "the same from each cell alone, µΩ·cm": [15.7, 13.6, 13.5], "the same from η of 0.2 to 0.6 eV, µΩ·cm": 15.2, "the same for the perfect crystal, which should give zero, µΩ·cm": 0.0, "states at the Fermi level, per eV and atom": 0.29, "the perfect crystal's states there": 0.31}, "LDA": {"the residual resistivity, in µΩ·cm": 14.3, "the same from each cell alone, µΩ·cm": [15.7, 13.6, 13.5], "the same from η of 0.2 to 0.6 eV, µΩ·cm": 15.1, "the same for the perfect crystal, which should give zero, µΩ·cm": 0.0, "states at the Fermi level, per eV and atom": 0.29, "the perfect crystal's states there": 0.31}}, "the methods' range, as % of their mean": 4, "the resistivity over the number of defects for each 100 of all the sites, µΩ·cm": {"r²SCAN": 2.6, "PBEsol": 2.5, "LDA": 2.5}, "each element's rough share of the states at the Fermi level within the atoms' spheres, in r²SCAN, %": {"Cu": 95, "Ge": 5}, "the relaxed cells, in PBEsol": {"density, g/cm³": 9.23, "the perfect crystal's density, g/cm³": 9.37, "swelling over the perfect crystal with as many sites, % by volume (unsure by 0.5 points or more)": 2.3, "the largest principal strain of any cell against the perfect crystal, at equal volumes, % (unsure by up to 2 points)": 0.4, "rms move of the atoms from their sites, Å": 0.04, "shortest and typical distance from an atom of the first element to the nearest of the second, Å": {"Ge–Ge": [2.75, 3.33], "Ge–Cu": [2.46, 2.51], "Cu–Cu": [2.47, 2.51]}}, "the first cell": {"vectors, Å": [[3.588, -8.949, 8.982], [3.571, -7.158, -10.77], [12.564, 5.384, 0.012]], "atoms, Å": [["Cu", 16.13, -3.58, -8.97], ["Cu", 16.13, -5.37, -7.17], ["Cu", 16.14, -7.14, -5.39], ["Cu", 14.39, -10.74, -3.54], ["Cu", 16.14, -8.91, -3.59], ["Cu", 17.94, -7.16, -3.59], ["Cu", 14.31, -12.55, -1.76], ["Cu", 17.95, -8.92, -1.78], ["Cu", 10.74, -5.36, -8.96], ["Cu", 12.56, -3.6, -8.95], ["Cu", 14.37, -1.79, -8.95], ["Cu", 8.92, -8.93, -7.21], ["Cu", 10.77, -7.15, -7.19], ["Cu", 12.56, -5.37, -7.18], ["Cu", 14.34, -3.59, -7.17], ["Cu", 8.91, -10.76, -5.38], ["Cu", 10.77, -8.96, -5.38], ["Cu", 12.56, -7.14, -5.38], ["Cu", 14.35, -5.37, -5.38], ["Cu", 16.12, -3.58, -5.39], ["Cu", 8.94, -12.54, -3.6], ["Cu", 10.73, -10.74, -3.58], ["Cu", 12.56, -8.91, -3.56], ["Cu", 14.35, -7.14, -3.59], ["Cu", 16.14, -5.37, -3.58], ["Cu", 8.93, -14.32, -1.8], ["Cu", 10.73, -12.55, -1.82], ["Cu", 12.55, -10.74, -1.8], ["Cu", 14.34, -8.92, -1.8], ["Cu", 16.17, -7.12, -1.79], ["Cu", 14.38, -10.74, 0.02], ["Cu", 16.18, -8.92, 0.04], ["Cu", 17.97, -7.13, 0.02], ["Cu", 5.34, -7.16, -8.99], ["Cu", 7.14, -5.41, -8.99], ["Cu", 8.92, -3.56, -8.94], ["Cu", 5.34, -8.95, -7.2], ["Cu", 7.11, -7.17, -7.2], ["Cu", 8.97, -5.39, -7.19], ["Cu", 10.79, -3.59, -7.17], ["Cu", 12.59, -1.78, -7.15], ["Cu", 14.36, 0.02, -7.17], ["Cu", 5.36, -10.76, -5.41], ["Cu", 7.14, -8.96, -5.41], ["Cu", 10.78, -5.34, -5.38], ["Cu", 12.57, -3.59, -5.37], ["Cu", 14.35, -1.81, -5.38], ["Cu", 7.15, -10.76, -3.61], ["Cu", 8.96, -8.96, -3.58], ["Cu", 10.77, -7.13, -3.59], ["Cu", 12.56, -5.37, -3.58], ["Cu", 14.33, -3.6, -3.58], ["Cu", 7.16, -12.54, -1.8], ["Cu", 8.89, -10.74, -1.85], ["Cu", 10.75, -8.88, -1.84], ["Cu", 12.54, -7.13, -1.8], ["Cu", 14.35, -5.35, -1.79], ["Cu", 16.13, -3.58, -1.76], ["Cu", 7.15, -14.32, 0.0], ["Cu", 8.92, -12.55, -0.01], ["Cu", 12.56, -8.93, -0.01], ["Cu", 16.18, -5.33, 0.03], ["Cu", 14.42, -8.88, 1.84], ["Cu", 16.2, -7.11, 1.84], ["Cu", 3.54, -7.19, -7.18], ["Cu", 5.29, -5.42, -7.18], ["Cu", 5.33, -7.15, -5.39], ["Cu", 7.14, -5.41, -5.32], ["Cu", 8.99, -3.57, -5.35], ["Cu", 10.83, -1.78, -5.31], ["Cu", 12.57, 0.03, -5.38], ["Cu", 7.16, -7.15, -3.55], ["Cu", 8.96, -5.35, -3.56], ["Cu", 10.77, -3.58, -3.58], ["Cu", 12.57, -1.8, -3.56], ["Cu", 5.38, -10.75, -1.78], ["Cu", 7.17, -8.93, -1.77], ["Cu", 8.96, -7.14, -1.77], ["Cu", 10.76, -5.36, -1.79], ["Cu", 12.55, -3.58, -1.77], ["Cu", 14.34, -1.82, -1.77], ["Cu", 7.16, -10.73, 0.01], ["Cu", 8.93, -8.9, 0.01], ["Cu", 10.75, -7.13, 0.01], ["Cu", 12.53, -5.34, 0.02], ["Cu", 14.35, -3.58, 0.03], ["Cu", 7.15, -12.52, 1.81], ["Cu", 8.95, -10.73, 1.8], ["Cu", 10.76, -8.92, 1.8], ["Cu", 12.55, -7.13, 1.83], ["Cu", 14.36, -5.34, 1.83], ["Cu", 16.15, -3.57, 1.82], ["Cu", 12.57, -8.89, 3.64], ["Cu", 14.37, -7.12, 3.63], ["Cu", 16.15, -5.34, 3.61], ["Cu", 3.57, -5.37, -5.39], ["Cu", 5.33, -3.57, -5.34], ["Cu", 7.17, -1.78, -5.38], ["Cu", 3.56, -7.17, -3.57], ["Cu", 5.37, -5.35, -3.57], ["Cu", 7.17, -3.58, -3.57], ["Cu", 8.99, -1.78, -3.58], ["Cu", 10.76, 0.02, -3.57], ["Cu", 12.56, 1.84, -3.57], ["Cu", 5.37, -7.15, -1.76], ["Cu", 7.16, -5.37, -1.78], ["Cu", 8.99, -3.59, -1.78], ["Cu", 10.78, -1.79, -1.78], ["Cu", 12.53, 0.02, -1.78], ["Cu", 5.39, -8.94, 0.03], ["Cu", 7.16, -7.15, 0.01], ["Cu", 8.96, -5.36, 0.01], ["Cu", 10.76, -3.58, 0.02], ["Cu", 12.54, -1.8, 0.02], ["Cu", 5.39, -10.71, 1.81], ["Cu", 7.18, -8.94, 1.81], ["Cu", 8.97, -7.14, 1.81], ["Cu", 10.76, -5.36, 1.82], ["Cu", 12.55, -3.58, 1.81], ["Cu", 14.35, -1.81, 1.83], ["Cu", 7.18, -10.71, 3.6], ["Cu", 8.98, -8.94, 3.58], ["Cu", 10.76, -7.14, 3.6], ["Cu", 12.56, -5.36, 3.6], ["Cu", 14.35, -3.57, 3.6], ["Cu", 12.57, -7.14, 5.41], ["Cu", 14.36, -5.35, 5.4], ["Cu", 16.14, -3.56, 5.39], ["Cu", 5.39, -12.49, 3.59], ["Cu", 3.58, -3.54, -3.57], ["Cu", 5.37, -1.76, -3.6], ["Cu", 7.18, 0.03, -3.6], ["Cu", 3.6, -5.37, -1.78], ["Cu", 5.35, -3.57, -1.78], ["Cu", 9.0, 0.03, -1.79], ["Cu", 10.77, 1.81, -1.78], ["Cu", 12.56, 3.61, -1.79], ["Cu", 3.59, -7.19, 0.01], ["Cu", 5.38, -5.37, 0.01], ["Cu", 7.17, -3.58, 0.0], ["Cu", 8.99, -1.78, 0.02], ["Cu", 10.76, 0.01, 0.01], ["Cu", 12.55, 1.82, 0.01], ["Cu", 5.37, -7.17, 1.8], ["Cu", 7.17, -5.39, 1.78], ["Cu", 8.98, -3.58, 1.78], ["Cu", 10.77, -1.79, 1.81], ["Cu", 12.54, 0.01, 1.83], ["Cu", 5.39, -8.94, 3.59], ["Cu", 7.18, -7.17, 3.6], ["Cu", 8.97, -5.36, 3.6], ["Cu", 10.79, -3.58, 3.59], ["Cu", 12.56, -1.78, 3.6], ["Cu", 14.35, 0.0, 3.61], ["Cu", 5.38, -10.7, 5.39], ["Cu", 7.18, -8.93, 5.39], ["Cu", 8.97, -7.17, 5.38], ["Cu", 10.8, -5.39, 5.4], ["Cu", 12.58, -3.57, 5.39], ["Cu", 14.35, -1.78, 5.39], ["Cu", 10.77, -7.14, 7.2], ["Cu", 12.57, -5.38, 7.19], ["Cu", 14.37, -3.56, 7.18], ["Cu", 1.78, -3.53, -1.8], ["Cu", 3.57, -1.76, -1.79], ["Cu", 5.37, 0.04, -1.79], ["Cu", 3.57, -3.56, -0.01], ["Cu", 5.36, -1.76, 0.01], ["Cu", 7.18, 0.04, 0.02], ["Cu", 8.98, 1.78, 0.02], ["Cu", 10.78, 3.57, 0.01], ["Cu", 3.59, -5.38, 1.82], ["Cu", 5.32, -3.57, 1.74], ["Cu", 7.18, -1.76, 1.78], ["Cu", 8.98, 0.01, 1.81], ["Cu", 10.78, 1.79, 1.81], ["Cu", 3.58, -7.17, 3.59], ["Cu", 5.35, -5.4, 3.59], ["Cu", 8.99, -1.78, 3.59], ["Cu", 10.77, 0.0, 3.59], ["Cu", 5.38, -7.16, 5.38], ["Cu", 7.17, -5.38, 5.4], ["Cu", 10.8, -1.76, 5.4], ["Cu", 5.37, -8.93, 7.18], ["Cu", 7.16, -7.16, 7.18], ["Cu", 8.97, -5.4, 7.21], ["Cu", 1.78, -1.76, 0.0], ["Cu", 3.57, 0.01, -0.01], ["Cu", 5.37, 1.8, 0.02], ["Cu", 1.78, -3.57, 1.81], ["Cu", 3.56, -1.77, 1.78], ["Cu", 5.37, 0.01, 1.78], ["Cu", 3.56, -3.58, 3.57], ["Cu", 3.58, -5.39, 5.37], ["Cu", 3.58, -7.17, 7.17], ["Cu", 3.59, -8.95, 8.97], ["Ge", 16.17, -10.73, -1.77], ["Ge", 8.96, -7.16, -5.38], ["Ge", 10.66, -10.66, -0.14], ["Ge", 14.36, -7.13, 0.02], ["Ge", 12.7, -10.65, 1.9], ["Ge", 7.08, -3.72, -7.11], ["Ge", 5.37, -8.95, -3.59], ["Ge", 14.35, 0.02, -3.59], ["Ge", 14.35, 0.01, 0.04], ["Ge", 7.17, -1.76, -1.79], ["Ge", 7.08, -3.58, 3.5], ["Ge", 9.06, -3.58, 5.49]]}, "run_times": ["relaxations with the learned potential PET-MAD, and not DFT, 4 runs (208 atoms): 32 to 42 s each on 4 vCPUs (AMD EPYC).", "PBEsol relaxation, in VASP, 4 runs (208 atoms): 903 to 3,237 s each on 32 vCPUs (AMD EPYC, Intel Xeon).", "r²SCAN single point with optical matrix elements, in VASP, 6 runs (208 atoms): 2,275 to 4,808 s each on 32 vCPUs (AMD EPYC, Intel Xeon).", "PBEsol single point with optical matrix elements, in VASP, 6 runs (208 atoms): 2,152 to 3,780 s each on 32 vCPUs (AMD EPYC, Intel Xeon).", "LDA single point with optical matrix elements, in VASP, 6 runs (208 atoms): 2,284 to 3,969 s each on 32 vCPUs (AMD EPYC, Intel Xeon)."]}